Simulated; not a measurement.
{"formula": "BaAgGe", "space_group": "Pmma", "property": "Bader charges", "method": {"name": "r²SCAN, with Bader's analysis of the density", "program": "our DFT code", "known_error": "In our tests on over 100 crystals, our DFT code's and VASP's mean charges of an element differed by 0.01 e in the median, and by about 0.3 e at most, in perchlorates, where our DFT code's match a calculation with all the electrons."}, "notes": ["A Bader charge is not an oxidation state: in a salt it's usually smaller, and in an alloy it also counts how the atoms share the space.", "Our own script averages the atoms' charges, and gives any maximum of the density on a bond between two like atoms of a non-metal or metalloid to those atoms.", "Electrons between the atoms, as in an electride, count as an atom's unless the density has a maximum there."], "caution": "The crystal's structure or ground state is in some doubt; see the notes after the results.", "structure": {"cell": {"a": 4.29, "b": 4.814, "c": 8.415}, "sites": [["Ba", "2e", 0.25, 0, 0.234], ["Ag", "2f", 0.25, 0.5, 0.6006], ["Ge", "2f", 0.25, 0.5, 0.9158]], "relaxed_in": "r²SCAN", "starting_structure": "a calculated one from the Alexandria database"}, "values": {"mean_charges_e": {"Ba": 1.26, "Ag": -0.53, "Ge": -0.74}, "mean_basin_volumes_Å3": {"Ba": 28.9, "Ag": 29.8, "Ge": 28.2}}, "ground_state": {"method": "r²SCAN", "program": "our DFT code", "energy_above_hull_meV_per_atom": 49, "magnetic_order": "none"}, "notes_on_the_results": {"notes": ["The remaining notes are on the crystal's structure and ground state.", "Another structure of this formula, one from OQMD in space group Imm2, lies 16 meV per atom below the crystal."]}, "run_times": {"this_property": ["Our DFT code, r²SCAN single point with Bader charges (6 atoms, 500 k-points): 31 s on 4 vCPUs (Intel Xeon)."]}}